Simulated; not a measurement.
{"formula": "Cs4Y3PaS8", "space_group": "R-3m", "property": "relaxed structure and formation energy", "method": {"name": "r²SCAN+rVV10", "program": "dft", "known_error": "On compounds of Pa to Cm in our tests, with or without rVV10, it missed over 50 measured formation enthalpies by 0.07 to 0.08 eV per atom and 147 volumes by 2.2% on average. Its competing phases and elements may have used any of our builds. Put on one zero, their energies agreed within 0.13 meV per atom in nine of ten, but about one magnetic run in fifty ended in another state."}, "notes": ["A learned potential took the relaxation's first steps, and DFT finished it. No distortion of lower symmetry was looked for, except any that an order of spins or orbitals brings, so the crystal may be unstable against one.", "The values with spin–orbit coupling rest on a further run, with no atom moved and the spins started along c. All the others leave it out. With Pa to Cm we haven't tested the coupling's effect on the formation energy against measurement, and it can differ much between functionals and between programs.", "The hull is built from a list of measured and predicted phases of these elements, in the same method. Most of those were relaxed by a learned potential and then loosely by DFT, which in a few left the potential's cell as it was.", "In our tests the cohesive energies of 22 transition metals missed by 0.4 eV per atom on average, and a compound carries its elements' errors in proportion.", "In our tests the cohesive energies of Th to Cm missed by up to 1 eV per atom.", "The states at the Fermi level are averaged over about 0.1 eV.", "A label such as Cs1 counts that element's sites, in the structure's order.", "The formation energy is relative to bcc Cs, hcp Y (ferromagnetic in r²SCAN+rVV10, unlike the real metal; the moments lower that metal by about 40 meV per Y atom), tetragonal Pa and orthorhombic S₈.", "Our list of phases has no other structure of this formula, so none was compared.", "Few compounds of Pa have been made, so a missing competing phase is likelier than usual.", "A partly filled 5f shell has several states in r²SCAN, and a calculation can end in one that is up to 0.1 eV per atom above the lowest, with another gap and another ranking of the magnetic orders.", "The moments on protactinium are the spins alone, without the orbital moment, which opposes the spin and is usually as large or larger. The real moments on protactinium, and their order, may be quite different, or they may vanish.", "Protactinium has no stable isotope, so this crystal is radioactive.", "r²SCAN+rVV10 can give a metal moments that are too large, or that the real one lacks, and can choose the wrong order."], "caution": "Some of these results are doubtful; see the notes after them.", "values": {"formation_energy_eV_per_atom": -2.054, "energy_above_hull_meV_per_atom": 19, "cohesive_energy_eV_per_atom": 5.03, "band_gap_eV": 0.0, "states_at_fermi_level_per_eV_per_atom": 0.45, "unenhanced_sommerfeld_coefficient_mJ_per_K2_per_mol_of_atoms": 1.06, "density_g_per_cm3": 4.64, "volume_Å3_per_atom": 28.74, "magnetic_order": "antiferromagnetic", "kind_of_order_is_decided_in_this_method": false, "net_moment_μB_per_formula_unit": 0.0, "formation_energy_with_spin_orbit_eV_per_atom": -2.054, "band_gap_with_spin_orbit_eV": 0.0, "states_at_fermi_level_with_spin_orbit_per_eV_per_atom": 0.39, "dimensions_of_bonding": 3, "is_polar": false, "nearest_neighbours_Å": {"Pa–S": 2.77, "Y–S": 2.77, "Cs–S": 3.45}, "neighbours": {"Cs1": "6 S at 3.46 Å", "Cs2": "6 S (4 at 3.45 and 2 at 3.46 Å)", "Y": "6 S (2 at 2.77 and 4 at 2.78 Å) [YS₆ octahedron, angles 86 to 94°]", "Pa": "6 S at 2.77 Å [PaS₆ octahedron, angles 86 to 94°]", "S1": "3 Y at 2.77 Å and 3 Cs at 3.46 Å", "S2": "1 Pa at 2.77 Å, 2 Y at 2.78 Å and 3 Cs (2 at 3.45 and 1 at 3.46 Å)"}, "lowest_mixture_of_other_formulas": [{"formula": "CsYS2", "space_group": "P6_3/mmc", "share_of_atoms": 0.75, "formation_energy_eV_per_atom": -2.181, "structure_is_by_analogy": true}, {"formula": "Cs2PaS3", "space_group": "C2/m", "share_of_atoms": 0.188, "formation_energy_eV_per_atom": -1.747, "structure_is_by_analogy": true}, {"formula": "PaS", "space_group": "Fm-3m", "share_of_atoms": 0.062, "formation_energy_eV_per_atom": -1.753, "structure_is_by_analogy": true}], "energy_above_that_mixture_meV_per_atom": 19}, "structure": {"cell": {"a": 8.129, "c": 24.11}, "sites": [["Cs", "3a", 0, 0, 0], ["Cs", "9e", 0.5, 0, 0], ["Y", "9d", 0.5, 0, 0.5], ["Pa", "3b", 0, 0, 0.5], ["S", "6c", 0, 0, 0.2276], ["S", "18h", 0.1664, 0.8336, 0.5615]], "relaxed_in": "r²SCAN+rVV10", "before_relaxation": {"source": "a calculated one from the Alexandria database", "space_group": "R-3m", "cell": {"a": 8.22, "c": 24.254}, "sites": [["Cs", "3a", 0, 0, 0], ["Cs", "9e", 0.5, 0, 0], ["Y", "9d", 0.5, 0, 0.5], ["Pa", "3b", 0, 0, 0.5], ["S", "6c", 0, 0, 0.2273], ["S", "18h", 0.1656, 0.8344, 0.5609]]}}, "notes_on_the_results": {"notes": ["Through its 6 S, Y shares edges with 4 Y and 2 Pa. Through its 6 S, Pa shares edges with 6 Y. That count leaves out Cs.", "The magnetic order is undecided, since the lowest states are too close to rank with confidence.", "Its Fermi level lies about 0.4 eV above a gap of about 0.3 eV, with 2 electrons between them for every 32 atoms. r²SCAN puts the filled 5f levels of protactinium too high and the empty ones too low, which can close a gap."]}, "run_times": {"relaxation_and_ground_state": ["The learned potential PET-MAD, first guess at the structure, which DFT may not use (16 atoms): 9 s on 4 vCPUs (Intel Xeon).", "r²SCAN+rVV10 single point, 3 runs (16 atoms): from 24 s (25 k-points, spin-polarised, light settings) to 26 s (25 k-points, spin-polarised) on 4 vCPUs (Intel Xeon), summing to 75 s.", "r²SCAN+rVV10 single point, 13 runs (spin-polarised): from 5 s (16 atoms, 25 k-points, light settings) to 99 s (32 atoms, 256 k-points) on 16 vCPUs, summing to 6.6 min.", "r²SCAN+rVV10 relaxation (16 atoms, 108 k-points, spin-polarised, 5 steps): 30 s on 16 vCPUs (Intel Xeon).", "r²SCAN+rVV10 single point (32 atoms, 16 k-points, spin-polarised, light settings): 28 s on 16 vCPUs (Intel Xeon).", "r²SCAN+rVV10 single point with band energies (32 atoms, 256 k-points, bands at 35 k-points, spin-polarised): 3.2 min on 16 vCPUs (Intel Xeon).", "r²SCAN+rVV10 single point with density of states (32 atoms, 25 k-points, 200-point k-mesh for the density of states, spin-polarised): 27 s on 16 vCPUs (AMD EPYC).", "r²SCAN+rVV10+SOC single point with density of states (32 atoms, 25 k-points, 200-point k-mesh for the density of states): 66 s on 16 vCPUs (AMD EPYC).", "Together these used 3.4 vCPU-hours."]}}